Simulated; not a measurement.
{"formula": "CsAgHgS2", "space_group": "Cmme", "property": "relaxed structure and formation energy", "method": {"name": "r²SCAN+rVV10", "program": "dft"}, "notes": ["A learned potential took the relaxation's first steps, and DFT finished it. No distortion of lower symmetry was looked for, except any that an order of spins or orbitals brings, so the crystal may be unstable against one.", "The values with spin–orbit coupling rest on a further run, with no atom moved. All the others leave it out.", "The hull is built from a list of measured and predicted phases of these elements, in the same method. Most of those were relaxed by a learned potential and then loosely by DFT, which in a few left the potential's cell as it was.", "In our tests the cohesive energies of 22 transition metals missed by 0.4 eV per atom on average, and a compound carries its elements' errors in proportion.", "r²SCAN+rVV10 puts Cu's and Ag's filled d levels too high, so such a compound's gap is typically 0.6 to 1.1 eV too narrow, and can close."], "values": {"formation_energy_eV_per_atom": -0.625, "energy_above_hull_meV_per_atom": 33, "cohesive_energy_eV_per_atom": 2.79, "band_gap_eV": 1.68, "gap_is_direct": false, "least_direct_gap_eV": 2.01, "density_g_per_cm3": 6.03, "volume_Å3_per_atom": 27.84, "magnetic_order": "none", "formation_energy_with_spin_orbit_eV_per_atom": -0.628, "band_gap_with_spin_orbit_eV": 1.67, "least_direct_gap_with_spin_orbit_eV": 1.99, "dimensions_of_bonding": 3, "is_polar": false, "nearest_neighbours_Å": {"Ag–S": 2.36, "Hg–S": 2.62, "Cs–S": 3.54}, "neighbours": {"Cs": "8 S (2 at 3.54, 4 at 3.74 and 2 at 3.77 Å) [CsS₈ cube]", "Ag": "2 S at 2.36 Å (180° apart)", "Hg": "4 S at 2.62 Å and 2 Hg at 3.20 Å [HgS₄ tetrahedron, angles 105 to 118°]", "S": "1 Ag at 2.36 Å, 2 Hg at 2.62 Å and 4 Cs (1 at 3.54, 2 at 3.74 and 1 at 3.77 Å)"}, "shortest_distances_of_other_pairs_Å": {"Ag–Ag": 3.2, "Ag–Hg": 3.5, "Cs–Ag": 3.8}, "lowest_mixture_of_other_formulas": [{"formula": "Cs2Hg3S4", "space_group": "Ibam", "share_of_atoms": 0.6, "formation_energy_eV_per_atom": -0.75, "structure_is_from": "the Materials Project"}, {"formula": "CsAg3S2", "space_group": "C2/m", "share_of_atoms": 0.4, "formation_energy_eV_per_atom": -0.513, "structure_is_from": "the Materials Project"}], "energy_above_that_mixture_meV_per_atom": 31}, "structure": {"cell": {"a": 6.406, "b": 13.988, "c": 6.214}, "sites": [["Cs", "4g", 0, 0.25, 0.2394], ["Ag", "4c", 0, 0, 0], ["Hg", "4b", 0.25, 0, 0.5], ["S", "8m", 0, 0.1128, 0.7172]], "relaxed_in": "r²SCAN+rVV10", "before_relaxation": {"source": "a calculated one, made by putting other elements into a structure from the Materials Project or the Crystallography Open Database and relaxing it with the learned potential PET-OMat", "space_group": "Cmme", "cell": {"a": 6.881, "b": 14.303, "c": 6.297}, "sites": [["Cs", "4g", 0, 0.25, 0.2427], ["Ag", "4c", 0, 0, 0], ["Hg", "4b", 0.25, 0, 0.5], ["S", "8m", 0, 0.106, 0.7113]]}}, "notes_on_the_results": {"notes": ["Through its 4 S, Hg shares edges with 2 Hg. That count leaves out Cs and Ag.", "The formation energy is relative to bcc Cs, fcc Ag, solid Hg and orthorhombic S₈.", "The crystal lies 33 meV per atom above another structure of this formula, one from Alexandria in space group Cmme too but with its atoms arranged differently. That structure has a formation energy of −0.658 eV per atom and 27.4 Å³ per atom, and is listed with 10 atoms in its primitive cell. On its own mesh of k-points, that structure's gap is 2.0 eV in r²SCAN+rVV10.", "No moments survive from a start with parallel spins.", "The band gap is indirect, from the zone-boundary point k = (0, 0, 0.5) to Γ. The least direct gap lies at the zone-boundary point k = (0, 0, 0.5). Here k is in the reciprocal axes of the conventional cell."], "on_the_method": {"known_error": "On compounds with a large volume per atom in our tests, it missed measured formation enthalpies by 0.06 eV per atom and volumes by 1.7% on average. Its competing phases and elements may have used any of our builds. Put on one zero, their energies agreed within 0.13 meV per atom in nine of ten, but about one magnetic run in fifty ended in another state."}}, "run_times": {"relaxation_and_ground_state": ["The learned potential PET-MAD, first guess at the structure, which DFT may not use (10 atoms): 25 s on 4 vCPUs (Intel Xeon).", "r²SCAN+rVV10 single point, 3 runs (10 atoms): from 7 s (36 k-points) to 12 s (144 k-points) on 4 vCPUs, summing to 27 s.", "r²SCAN+rVV10 relaxation (10 atoms, 36 k-points, 6 steps): 9 s on 4 vCPUs (AMD EPYC).", "r²SCAN+rVV10 single point with band energies (10 atoms, 36 k-points, bands at 64 k-points): 9 s on 16 vCPUs (Intel Xeon).", "r²SCAN+rVV10 single point with band energies, 2 runs (10 atoms, 36 k-points): 5 s (bands at 7 k-points) and 6 s (bands at 16 k-points) on 4 vCPUs (AMD EPYC).", "r²SCAN+rVV10+SOC single point with band energies (10 atoms, 36 k-points, bands at 10 k-points): 7 s on 16 vCPUs (Intel Xeon).", "Together these used 9.1 vCPU-minutes."]}}